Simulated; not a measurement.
{"formula": "C12H12F4I2N2", "space_group": "P-1", "property": "Bader charges", "method": {"name": "r²SCAN+rVV10, with Bader's analysis of the density", "program": "our DFT code", "known_error": "In our tests on over 100 crystals, our DFT code's and VASP's mean charges of an element differed by 0.01 e in the median, and by about 0.3 e at most, in perchlorates, where our DFT code's match a calculation with all the electrons."}, "notes": ["Sites are numbered by element in the order of the structure's list, and are given only where an element's atoms differ by 0.05 e or more.", "A Bader charge is not an oxidation state: in a salt it's usually smaller, and in an alloy it also counts how the atoms share the space.", "Our own script averages the atoms' charges, and gives any maximum of the density on a bond between two like atoms of a non-metal or metalloid to those atoms.", "The values leave out spin–orbit coupling.", "The remaining notes are on the crystal's structure and ground state.", "In a crystal of molecules, the gap in r²SCAN+rVV10 was typically 35 to 45% narrower than by G₀W₀ in our tests."], "structure": {"cell": {"a": 6.835, "b": 10.527, "c": 11.103, "alpha": 106.59, "beta": 93.47, "gamma": 104.91}, "sites": [["C", "2i", 0.0272, 0.2966, 0.2598], ["C", "2i", 0.0317, 0.6909, 0.2589], ["C", "2i", 0.0767, 0.7189, 0.1475], ["C", "2i", 0.176, 0.1373, 0.1251], ["C", "2i", 0.1881, 0.7447, 0.3608], ["C", "2i", 0.2249, 0.4154, 0.2737], ["C", "2i", 0.22, 0.1757, 0.3498], ["C", "2i", 0.2686, 0.7985, 0.1394], ["C", "2i", 0.378, 0.2537, 0.1431], ["C", "2i", 0.3812, 0.822, 0.3521], ["C", "2i", 0.4163, 0.2972, 0.3678], ["C", "2i", 0.4254, 0.8517, 0.2412], ["H", "2i", 0.0472, 0.6843, 0.6555], ["H", "2i", 0.069, 0.1316, 0.0455], ["H", "2i", 0.0818, 0.7154, 0.8214], ["H", "2i", 0.1424, 0.1913, 0.4336], ["H", "2i", 0.219, 0.4628, 0.1985], ["H", "2i", 0.205, 0.0369, 0.1077], ["H", "2i", 0.2496, 0.4959, 0.3652], ["H", "2i", 0.2555, 0.0771, 0.332], ["H", "2i", 0.3794, 0.3023, 0.0683], ["H", "2i", 0.4341, 0.3768, 0.4593], ["H", "2i", 0.4471, 0.7384, 0.6365], ["H", "2i", 0.4899, 0.7863, 0.8576], ["N", "2i", 0.0778, 0.1652, 0.2402], ["N", "2i", 0.4025, 0.3605, 0.2665], ["I", "2i", 0.2539, 0.4441, 0.7315], ["I", "2i", 0.2827, 0.0197, 0.7675], ["F", "2i", 0.0652, 0.3321, 0.9565], ["F", "2i", 0.157, 0.7182, 0.4706], ["F", "2i", 0.2991, 0.8244, 0.0292], ["F", "2i", 0.4743, 0.1331, 0.5462]], "relaxed_in": "r²SCAN+rVV10", "starting_structure": "a measured one from the Crystallography Open Database"}, "values": {"mean_charges_e": {"C": 0.33, "H": 0.03, "N": -1.06, "I": 0.27, "F": -0.69}, "charges_of_unlike_sites_e": {"C1": 0.31, "C2": -0.15, "C3": 0.58, "C4": 0.32, "C5": 0.57, "C6": 0.32, "C7": 0.32, "C8": 0.57, "C9": 0.31, "C10": 0.59, "C11": 0.31, "C12": -0.15}, "mean_basin_volumes_Å3": {"C": 8.6, "H": 6.5, "N": 9.3, "I": 44.0, "F": 15.3}}, "ground_state": {"method": "r²SCAN+rVV10", "program": "our DFT code", "energy_above_hull_meV_per_atom": 366, "magnetic_order": "none"}, "notes_on_the_results": {"notes": ["The basins leave out 5% of the cell, where the density is under 0.001 electrons per bohr³."]}, "run_times": {"this_property": ["Our DFT code, r²SCAN+rVV10 single point with Bader charges (64 atoms, 72 k-points): 86 s on 16 vCPUs (Intel Xeon)."]}}